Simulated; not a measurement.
{"formula": "Cs4B9S9", "space_group": "P-1", "property": "electric field gradients and quadrupole couplings", "method": {"name": "r²SCAN", "program": "dft", "known_error": "In our tests on 74 crystals, 83 quadrupole couplings of various elements lay typically 10% from the measured ones, and within 25% four times in five, though small ones can be far off."}, "notes": ["The gradients are for atoms at rest. Vzz is the tensor's principal value of largest size. A coupling is the size of eQVzz/h, for the isotope's tabulated quadrupole moment Q (Stone, IAEA, INDC(NDS)-0833, 2021). A site's number counts its element's sites in the structure's order.", "The remaining notes are on the crystal's structure and ground state.", "The gap in r²SCAN is typically 20 to 30% too narrow, by our tests."], "caution": "Some of these results are doubtful; see the notes after them.", "values": {"sites": {"Cs1": {"Vzz_1e21_V_per_m2": 6.1, "asymmetry": 0.3, "isotope": "133Cs", "quadrupole_coupling_size_MHz": 0.506, "highest_NQR_line_MHz": 0.107}, "Cs2": {"Vzz_1e21_V_per_m2": -5.22, "asymmetry": 0.32, "isotope": "133Cs", "quadrupole_coupling_size_MHz": 0.433, "highest_NQR_line_MHz": 0.092}, "Cs3": {"Vzz_1e21_V_per_m2": -6.21, "asymmetry": 0.76, "isotope": "133Cs", "quadrupole_coupling_size_MHz": 0.515, "highest_NQR_line_MHz": 0.103}, "Cs4": {"Vzz_1e21_V_per_m2": -8.58, "asymmetry": 0.72, "isotope": "133Cs", "quadrupole_coupling_size_MHz": 0.712, "highest_NQR_line_MHz": 0.144}, "B1": {"Vzz_1e21_V_per_m2": 0.29, "asymmetry": 0.42, "Vzz_axis": "at 57° to its shortest bond (to B)", "isotope": "11B", "quadrupole_coupling_size_MHz": 0.281, "highest_NQR_line_MHz": 0.144}, "B2": {"Vzz_1e21_V_per_m2": 0.26, "asymmetry": 0.82, "Vzz_axis": "at 54° to its shortest bond (to B)", "isotope": "11B", "quadrupole_coupling_size_MHz": 0.251, "highest_NQR_line_MHz": 0.139}, "B3": {"Vzz_1e21_V_per_m2": 0.29, "asymmetry": 0.73, "Vzz_axis": "along c", "isotope": "11B", "quadrupole_coupling_size_MHz": 0.287, "highest_NQR_line_MHz": 0.156}, "B4": {"Vzz_1e21_V_per_m2": 0.24, "asymmetry": 0.71, "Vzz_axis": "at 53° to its shortest bond (to B)", "isotope": "11B", "quadrupole_coupling_size_MHz": 0.234, "highest_NQR_line_MHz": 0.127}, "B5": {"Vzz_1e21_V_per_m2": 0.27, "asymmetry": 0.38, "Vzz_axis": "at 54° to its shortest bond (to B)", "isotope": "11B", "quadrupole_coupling_size_MHz": 0.263, "highest_NQR_line_MHz": 0.134}, "B6": {"Vzz_1e21_V_per_m2": 0.29, "asymmetry": 0.82, "Vzz_axis": "at 54° to its shortest bond (to B)", "isotope": "11B", "quadrupole_coupling_size_MHz": 0.288, "highest_NQR_line_MHz": 0.159}, "B7": {"Vzz_1e21_V_per_m2": 2.11, "asymmetry": 0.59, "Vzz_axis": "at 90° to its shortest bond (to S)", "isotope": "11B", "quadrupole_coupling_size_MHz": 2.07, "highest_NQR_line_MHz": 1.09}, "B8": {"Vzz_1e21_V_per_m2": 2.13, "asymmetry": 0.58, "Vzz_axis": "at 90° to its shortest bond (to S)", "isotope": "11B", "quadrupole_coupling_size_MHz": 2.09, "highest_NQR_line_MHz": 1.1}, "B9": {"Vzz_1e21_V_per_m2": 2.11, "asymmetry": 0.66, "Vzz_axis": "at 89° to its shortest bond (to S)", "isotope": "11B", "quadrupole_coupling_size_MHz": 2.07, "highest_NQR_line_MHz": 1.11}, "S1": {"Vzz_1e21_V_per_m2": 12.2, "asymmetry": 0.8, "isotope": "33S", "quadrupole_coupling_size_MHz": 20.4, "highest_NQR_line_MHz": 11.2}, "S2": {"Vzz_1e21_V_per_m2": 11.7, "asymmetry": 0.77, "isotope": "33S", "quadrupole_coupling_size_MHz": 19.7, "highest_NQR_line_MHz": 10.8}, "S3": {"Vzz_1e21_V_per_m2": 11.6, "asymmetry": 0.85, "isotope": "33S", "quadrupole_coupling_size_MHz": 19.5, "highest_NQR_line_MHz": 10.9}, "S4": {"Vzz_1e21_V_per_m2": -9.59, "asymmetry": 0.87, "isotope": "33S", "quadrupole_coupling_size_MHz": 16.1, "highest_NQR_line_MHz": 9.0}, "S5": {"Vzz_1e21_V_per_m2": 11.9, "asymmetry": 0.77, "isotope": "33S", "quadrupole_coupling_size_MHz": 20.0, "highest_NQR_line_MHz": 11.0}, "S6": {"Vzz_1e21_V_per_m2": 11.7, "asymmetry": 0.82, "isotope": "33S", "quadrupole_coupling_size_MHz": 19.7, "highest_NQR_line_MHz": 10.9}, "S7": {"Vzz_1e21_V_per_m2": 11.9, "asymmetry": 0.82, "isotope": "33S", "quadrupole_coupling_size_MHz": 19.9, "highest_NQR_line_MHz": 11.0}, "S8": {"Vzz_1e21_V_per_m2": -9.51, "asymmetry": 0.86, "isotope": "33S", "quadrupole_coupling_size_MHz": 16.0, "highest_NQR_line_MHz": 8.91}, "S9": {"Vzz_1e21_V_per_m2": -9.85, "asymmetry": 0.67, "isotope": "33S", "quadrupole_coupling_size_MHz": 16.5, "highest_NQR_line_MHz": 8.87}}}, "structure": {"cell": {"a": 10.432, "b": 10.465, "c": 10.966, "alpha": 103.44, "beta": 92.16, "gamma": 109.7}, "sites": [["Cs", "2i", 0.0108, 0.1492, 0.3786], ["Cs", "2i", 0.3706, 0.1137, 0.13], ["Cs", "2i", 0.3821, 0.3156, 0.7594], ["Cs", "2i", 0.3787, 0.7445, 0.5297], ["B", "2i", 0.024, 0.3787, 0.8772], ["B", "2i", 0.0315, 0.6618, 0.98], ["B", "2i", 0.0413, 0.4906, 0.1456], ["B", "2i", 0.1332, 0.5615, 0.9179], ["B", "2i", 0.1395, 0.454, 0.0222], ["B", "2i", 0.1414, 0.628, 0.0843], ["B", "2i", 0.1793, 0.8522, 0.3007], ["B", "2i", 0.2302, 0.8237, 0.8565], ["B", "2i", 0.2574, 0.4288, 0.2501], ["S", "2i", 0.0107, 0.232, 0.7362], ["S", "2i", 0.0851, 0.8353, 0.9433], ["S", "2i", 0.1079, 0.4749, 0.2985], ["S", "2i", 0.2577, -0.0007, 0.4314], ["S", "2i", 0.2688, 0.6593, 0.8333], ["S", "2i", 0.2823, 0.776, 0.1935], ["S", "2i", 0.2864, 0.4115, 0.0812], ["S", "2i", 0.3296, 0.9651, 0.7981], ["S", "2i", 0.3697, 0.4067, 0.3607]], "relaxed_in": "r²SCAN", "starting_structure": "a measured one from the Crystallography Open Database"}, "ground_state": {"method": "r²SCAN", "program": "dft", "energy_above_hull_meV_per_atom": 0, "magnetic_order": "none"}, "notes_on_the_results": {"notes": ["By Löwdin's projections, B7's p orbital along the axis of Vzz holds 0.65 electrons, and the two across it 0.82 each on average; B8's p orbital along the axis of Vzz holds 0.65 electrons, and the two across it 0.82 each on average; B9's p orbital along the axis of Vzz holds 0.66 electrons, and the two across it 0.82 each on average. These counts move charge from anions to cations, so they compare only between sites with like neighbours, and to about 0.03 electron. In our tests an imbalance of under 0.2 electron followed the gradient poorly.", "Where the asymmetry is near 1, Vzz's sign and axis say little."]}, "run_times": {"this_property": ["r²SCAN single point with electric field gradients (44 atoms, 36 k-points): 29 s on 16 vCPUs (AMD EPYC).", "r²SCAN single point (44 atoms, 36 k-points): 43 s on 16 vCPUs (AMD EPYC).", "Together these used 19 vCPU-minutes."]}}